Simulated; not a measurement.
{"title": "Dissociative adsorption, on bare β-Si₃N₄(0001): AlCl₃ monomer dissociates at its bond to Cl", "sort": "dissociative adsorption", "process": "Steps of this sort occur in chemical vapour and atomic layer deposition. These molecules and this surface are one of many combinations that were calculated for comparison, and need not be a working process.", "equation": "AlCl₃ → AlCl₂* + Cl*", "notation": "A star marks what is bound to the surface. AlCl₃ arrives as a monomer. Such compounds can form dimers or chains, and the energies leave out what it takes to part those.", "surface": "bare β-Si₃N₄(0001)", "molecules": ["AlCl₃, aluminium trichloride"], "series": [{"series": "on several surfaces: AlCl₃ monomer dissociates at its bond to Cl", "what_changes": "the surface", "here": "bare β-Si₃N₄(0001)"}, {"series": "on bare β-Si₃N₄(0001): MCl₃ dissociates at its bond to Cl", "what_changes": "the central atom M", "here": "Al (monomer)"}, {"series": "on bare β-Si₃N₄(0001): AlL₃ dissociates at its bond to L", "what_changes": "the ligand L", "here": "Cl (monomer)"}], "method": {"slab": "The slab was cut from the bulk crystal, with five atomic planes. Its lowest layers are held at the bulk's places, and their cut bonds are capped with H. Its top was annealed with the learned potential PET-MAD-S 1.6, and r²SCAN+rVV10 then chose among several forms. The cell has r²SCAN+rVV10's own lattice constants. This is the cleaved face, whose threefold Si and twofold N atoms have states in the gap. The crystal's own narrow channels run straight through the slab, to its held back. For this record DFT relaxed all but the 60 held atoms of the slab's 123 (Si₄₅N₆₀H₁₈), in a periodic cell of 13.16 by 13.16 Å at 120° (1.50 nm²) that is 25 Å high. Any DFT that went into making the slab beforehand, as for its lattice constants, was done in our DFT code, another plane-wave PAW code.", "dft": "Plane-wave PAW DFT in VASP 6.6.1, with a cutoff of 500 eV, the Γ point alone, Gaussian smearing of 0.01 eV and a dipole correction. Each gas is one molecule in a box, at the same cutoff. The PAW datasets are VASP's Al, Cl_h, H_GW, N_GW_new and Si, whose projectors are applied in real space on slabs. Structures were converged on r²SCAN+rVV10's own forces, to 0.03 eV/Å unless a doubt says otherwise, by our optimiser, in which a learned potential only chooses the next point. Each energy is then a single point from a fresh start, with its total moment held at a whole number. Where a closed shell on a slab had orbitals that polarise easily, or a narrow gap, a start with opposed moments was tried too, and a triplet if that won, if the gap was narrow or, in r²SCAN+rVV10, if one atom had filled and empty levels close together. A molecule with a small gap was tried at other total moments. Other methods began from r²SCAN+rVV10's moments, and on a slab kept an open shell's total. The lowest state is given, and that search can miss a lower one. The values in HSE06-D3(BJ), rev-vdW-DF2 and RPBE are such single points on r²SCAN+rVV10's structures, and not those methods' own minima or saddles. RPBE has no dispersion term, so can put a state that dispersion binds, as it does a large adsorbed molecule, far too high. Short launches in RPBE start each run, seed its spins, and print the charges of r²SCAN+rVV10's orbitals, which they then hold still. Their energies and forces, of which VASP can warn, aren't used.", "search": "Paths were searched with the potential PET-MAD (PET-MAD-S 1.6, learned from r²SCAN without spin), with D3(BJ) added. From 12 choices of reacting atoms it relaxed 194 poses with the bonds half made, tried to climb from 10 of them to saddles, and drove the bonds from 20 other starts, and found 27 paths, repeats included. The choices were of these sorts: with the molecule's Al brought to an N atom bonded to two Si, and its Cl to a Si atom bonded to three N, across the bond between those; with the molecule's Al brought to an N atom bonded to two Si, and its Cl to a Si atom bonded to three N; with the molecule's Al brought to an N atom bonded to three Si, and its Cl to a Si atom bonded to three N, across the bond between those; with the molecule's Al brought to an N atom bonded to three Si, and its Cl to a Si atom bonded to three N. A second learned potential made 131 further searches for saddles and relaxed 200 poses of the adsorbed gas. 6 of the lowest paths were then tried in DFT. The record gives one that runs downhill from the gas if there is one, and otherwise the lowest, preferring those without side reactions. Each saddle has a negative curvature in DFT, and was followed down on both sides. A lower path, or another reaction altogether, may exist. Any barrier between the gas and the path's start wasn't searched for in DFT.", "zero_point_terms": "They are harmonic, from the vibrations of 9 atoms at and around the reacting bonds, with all the others held. Each is for r²SCAN+rVV10's own states, and needn't suit a method whose value is between others. DFT's are from central differences of 0.03 Å, which soften the turning of an X–H, so that a free H₂'s or HF's reads up to about 200i cm⁻¹. "}, "known_errors": ["This sort of step missed our check against measurements. Against 2 measured activation energies of water's and methanol's sticking on Si(001), with zero-point terms added, r²SCAN+rVV10 was off by 0.45 eV on average (123% of their mean size), and too low in each. On the same structures the error was 0.27 eV (74%) in HSE06-D3(BJ), 0.33 eV (92%) in rev-vdW-DF2, 0.15 eV (40%) in RPBE. An apparent activation energy of sticking is only a rough measure of the saddle's energy from the gas. No precursor was checked. These checks, and any counts of repeated searches, are from calculations in our DFT code, another code. On our DFT code's structures for 81 cases, VASP's barriers and energies differed from that code's by a mean 0.016 eV in r²SCAN+rVV10 (1.4% of their mean size), by 0.009 eV or less in HSE06-D3(BJ) and RPBE (under 1%), and by 0.031 eV in rev-vdW-DF2 (3%). In the 38 quickest of 64 cases that were repeated whole, r²SCAN+rVV10's values differed by a median 0.013 eV (1%). But three of those searches ended with another path or site, and had values up to fourfold, or 1.5 eV, apart.", "In 97 random steps of this kind, searched with one potential, a second search with twice the tries found a path more than 0.1 eV lower, or one with no barrier, in 16, where barriers averaged 0.9 eV. Three slower ones hadn't ended, and neither search can find a mechanism that wasn't among its routes.", "In our DFT code, a finer k-mesh moved barriers and reaction energies by under 0.01 eV on average (under 1%), and by 0.17 eV at most.", "Energies are electronic ones, extrapolated to no smearing, with no zero-point, thermal or entropy terms and no spin–orbit coupling. They hold for this slab and coverage, and the slab's size wasn't varied for this case."], "doubts": ["Some of these results are doubtful; see the notes after them."], "reacting_bonds": {"site_and_mechanism": "with the molecule's Al brought to an N atom bonded to two Si, and its Cl to a Si atom bonded to three N, across the bond between those", "bonds_to_form": ["Al124–N101", "Cl125–Si89"], "bonds_to_break": ["Al124–Cl125"], "bonds_free_to_break_or_stay": ["N101–Si89"]}, "outcome": "One saddle was found on the path.", "values": [{"quantity": "barrier", "definition": "The energy of the saddle less that of the path's start.", "eV": {"r²SCAN+rVV10": 0.23, "HSE06-D3(BJ)": 0.22, "rev-vdW-DF2": 0.19, "RPBE": 0.24}, "agreement": "The slab's 3 methods with dispersion span 0.04 eV, or 17% of r²SCAN+rVV10's value.", "zero_point_term_to_add_eV": {"r²SCAN+rVV10": -0.01}}, {"quantity": "saddle's energy from the gas", "definition": "The energy of the saddle less that of the reactants apart. It's negative where the saddle lies below the gas's level.", "eV": {"r²SCAN+rVV10": -4.02, "HSE06-D3(BJ)": -4.3, "rev-vdW-DF2": -3.72, "RPBE": -2.44}, "agreement": "The slab's 3 methods with dispersion agree on the sign, and span 0.58 eV, or 14% of r²SCAN+rVV10's value. RPBE, without dispersion, has the same sign as r²SCAN+rVV10.", "zero_point_term_to_add_eV": {"r²SCAN+rVV10": 0.06}}, {"quantity": "reverse barrier", "definition": "The energy of the saddle less that of the path's end.", "eV": {"r²SCAN+rVV10": 0.7, "HSE06-D3(BJ)": 0.75, "rev-vdW-DF2": 0.72, "RPBE": 0.59}, "agreement": "The slab's 3 methods with dispersion span 0.05 eV, or 7% of r²SCAN+rVV10's value.", "zero_point_term_to_add_eV": {"r²SCAN+rVV10": 0.0}}, {"quantity": "adsorption energy", "definition": "The energy of the path's start less that of the reactants apart. It's negative where the gas binds. In that state Si89–Cl125 formed already, though none of the step's bonds has parted. Places near the reacting sites were searched, and DFT also began from the lowest pose of a separate search over the whole face.", "eV": {"r²SCAN+rVV10": -4.25, "HSE06-D3(BJ)": -4.52, "rev-vdW-DF2": -3.91, "RPBE": -2.68}, "agreement": "The slab's 3 methods with dispersion agree on the sign, and span 0.61 eV, or 14% of r²SCAN+rVV10's value. RPBE, without dispersion, has the same sign as r²SCAN+rVV10.", "zero_point_term_to_add_eV": {"r²SCAN+rVV10": 0.07}}, {"quantity": "reaction energy", "definition": "The energy of the path's end less that of the reactants apart. It's negative where the step releases energy. The product is the minimum in which this path ends, and may not be the lowest.", "eV": {"r²SCAN+rVV10": -4.72, "HSE06-D3(BJ)": -5.04, "rev-vdW-DF2": -4.44, "RPBE": -3.03}, "agreement": "The slab's 3 methods with dispersion agree on the sign, and span 0.60 eV, or 13% of r²SCAN+rVV10's value. RPBE, without dispersion, has the same sign as r²SCAN+rVV10.", "zero_point_term_to_add_eV": {"r²SCAN+rVV10": 0.05}}], "rate_constants": {"about": "log₁₀ of rates in s⁻¹ over one saddle at one site, by harmonic transition-state theory. Each takes its method's energies, and r²SCAN+rVV10's quantum vibrations of the atoms that the zero-point terms cover, with those under 50 cm⁻¹ raised to that. The spread is that of the methods with dispersion. It isn't the whole error, since tunnelling, other paths, anharmonic motion and the other atoms' entropy are left out. None is given where a barrier is too low for the theory, or from a molecule that the method binds by under 3kT. They haven't been checked against measurements, and aren't rates of growth or etching.", "tables": [{"of": "From the path's start over the saddle. The molecule can desorb instead, so this doesn't rank gases by how readily they react.", "rates": [{"celsius": 100, "log10_per_second": {"r²SCAN+rVV10": 9.8, "HSE06-D3(BJ)": 10.0, "rev-vdW-DF2": 10.3, "RPBE": 9.7}, "spread_in_decades": 0.5}, {"celsius": 200, "log10_per_second": {"r²SCAN+rVV10": 10.5, "HSE06-D3(BJ)": 10.6, "rev-vdW-DF2": 10.8, "RPBE": 10.4}, "spread_in_decades": 0.3}, {"celsius": 300, "log10_per_second": {"r²SCAN+rVV10": 10.9, "HSE06-D3(BJ)": 11.0, "rev-vdW-DF2": 11.2, "RPBE": 10.8}, "spread_in_decades": 0.3}, {"celsius": 400, "log10_per_second": {"r²SCAN+rVV10": 11.2, "HSE06-D3(BJ)": 11.3, "rev-vdW-DF2": 11.5, "RPBE": 11.1}, "spread_in_decades": 0.3}]}, {"of": "Backwards from the path's end over the saddle.", "rates": [{"celsius": 100, "log10_per_second": {"r²SCAN+rVV10": 3.6, "HSE06-D3(BJ)": 3.0, "rev-vdW-DF2": 3.3, "RPBE": 5.1}, "spread_in_decades": 0.6}, {"celsius": 200, "log10_per_second": {"r²SCAN+rVV10": 5.6, "HSE06-D3(BJ)": 5.2, "rev-vdW-DF2": 5.4, "RPBE": 6.8}, "spread_in_decades": 0.4}, {"celsius": 300, "log10_per_second": {"r²SCAN+rVV10": 6.9, "HSE06-D3(BJ)": 6.6, "rev-vdW-DF2": 6.8, "RPBE": 7.9}, "spread_in_decades": 0.3}, {"celsius": 400, "log10_per_second": {"r²SCAN+rVV10": 7.9, "HSE06-D3(BJ)": 7.6, "rev-vdW-DF2": 7.7, "RPBE": 8.7}, "spread_in_decades": 0.3}]}]}, "notes": ["In the potential, 1 of the 27 paths that were found reached the product with no saddle.", "HSE06-D3(BJ)'s exact exchange is on VASP's coarser grid (PRECFOCK = Fast). "], "states": {"about": "All of these are r²SCAN+rVV10's, unless a key names another method. An atom's number is its place in the cell, and a bonded neighbour is any atom within about 1.3 times the sum of the covalent radii, which at a saddle can be a mere contact. Energies count from the surface before the step, with any arriving gas far away. An imaginary wavenumber is from DFT's curvature along a direction that the optimiser's model gave, so its size is roughly a lower limit. A slab's gap and edges are those of the whole thin slab at its k-points, surface states and underside included, so they aren't the material's own. Where a molecule has no bound empty level, its LUMO is a state of its box. The dipole is the whole cell's, and is positive where its positive end is on top. Bader's charges are from VASP's smooth valence density, in basins that critic2 found, and in tests lay up to 0.23 e from those of our DFT code (about 6% of Si's, and 10% of H's). ", "in_order": [{"state": "the surface before the step", "is": "a minimum", "lengths_Å": {"N101–Si89": 1.6}, "bonded_neighbours_Å": {"Si89": "N101 1.60, N83 1.70, N95 1.74", "N101": "Si89 1.60, Si65 1.68"}, "bader_charges_e": {"Si89": 2.91, "N101": -2.15}, "gap_eV": {"r²SCAN+rVV10": 2.87, "HSE06-D3(BJ)": 3.77}, "band_edges_from_the_vacuum_eV": {"r²SCAN+rVV10": {"highest_filled": -6.21, "lowest_empty": -3.34}, "HSE06-D3(BJ)": {"highest_filled": -6.76, "lowest_empty": -2.99}}, "dipole_e_Å": -1.16}, {"state": "the arriving gas", "is": "a molecule of AlCl₃", "lengths_Å": {"Al124–Cl125": 2.06}, "bonded_neighbours_Å": {"Al124": "Cl127 2.06, Cl126 2.06, Cl125 2.06", "Cl125": "Al124 2.06"}, "bader_charges_e": {"Al124": 2.36, "Cl125": -0.79}, "homo_lumo_gap_eV": {"r²SCAN+rVV10": 6.52, "HSE06-D3(BJ)": 7.16}}, {"state": "the path's start", "is": "a minimum", "energy_eV": -4.25, "lengths_Å": {"Al124–N101": 1.79, "Cl125–Si89": 2.17, "Al124–Cl125": 2.36, "N101–Si89": 1.69}, "bonded_neighbours_Å": {"Si89": "N101 1.69, N83 1.70, N95 1.75, Cl125 2.17", "N101": "Si89 1.69, Si65 1.71, Al124 1.79", "Al124": "N101 1.79, Cl127 2.07, Cl126 2.18, Cl125 2.36", "Cl125": "Si89 2.17, Al124 2.36"}, "bader_charges_e": {"Si89": 3.03, "N101": -2.31, "Al124": 2.39, "Cl125": -0.77, "sum over the atoms from the gas": 0.05}, "gap_eV": {"r²SCAN+rVV10": 2.83, "HSE06-D3(BJ)": 3.74}, "dipole_e_Å": -0.91, "other_bonds_since_the_reactants": "Si93–Cl126 formed"}, {"state": "the saddle", "is": "a saddle", "energy_eV": -4.02, "lengths_Å": {"Al124–N101": 1.77, "Cl125–Si89": 2.05, "Al124–Cl125": 3.22, "N101–Si89": 1.7}, "angles_deg": {"Cl125–Al124–N101": 66, "Si89–N101–Al124": 119, "Al124–Cl125–Si89": 65, "N101–Si89–Cl125": 104}, "bonded_neighbours_Å": {"Si89": "N101 1.70, N83 1.73, N95 1.77, Cl125 2.05", "N101": "Si89 1.70, Si65 1.72, Al124 1.77", "Al124": "N101 1.77, Cl127 2.05, Cl126 2.16", "Cl125": "Si89 2.05"}, "bader_charges_e": {"Si89": 3.05, "N101": -2.32, "Al124": 2.37, "Cl125": -0.75, "sum over the atoms from the gas": 0.06}, "gap_eV": {"r²SCAN+rVV10": 2.81, "HSE06-D3(BJ)": 3.71}, "dipole_e_Å": -0.94, "other_bonds_since_the_reactants": "Si93–Cl126 formed"}, {"state": "the path's end", "is": "a minimum", "energy_eV": -4.72, "lengths_Å": {"Al124–N101": 1.99, "Cl125–Si89": 2.02, "Al124–Cl125": 4.44, "N101–Si89": 1.7}, "bonded_neighbours_Å": {"Si89": "N101 1.70, N83 1.78, N95 1.80, Cl125 2.02", "N101": "Si65 1.69, Si89 1.70, Al124 1.99", "Al124": "N101 1.99, N98 2.12, N74 2.12, Cl127 2.10, Cl126 2.37, Si65 2.55", "Cl125": "Si89 2.02"}, "bader_charges_e": {"Si89": 3.04, "N101": -2.28, "Al124": 2.42, "Cl125": -0.75, "sum over the atoms from the gas": 0.09}, "gap_eV": {"r²SCAN+rVV10": 2.54, "HSE06-D3(BJ)": 3.44}, "dipole_e_Å": -1.45, "other_bonds_since_the_reactants": "N74–Al124, Si93–Cl126 and N98–Al124 formed"}]}, "structures": {"about": "Positions in Å of the reacting groups and the atoms that hold them, with the vacuum along +z. The slab is periodic in its plane, so two bonded atoms may be printed a cell apart. The minima and saddles are r²SCAN+rVV10's.", "the path's start": "Si65 5.07 9.14 11.57; N74 4.38 7.58 11.59; N83 4.37 12.42 11.58; Si89 3.88 11.54 12.94; Si93 7.88 9.10 12.95; N95 2.15 11.39 13.22; N98 6.34 6.17 13.04; N101 4.54 9.99 12.96; Al124 4.79 9.70 14.71; Cl125 4.60 12.04 14.93; Cl126 6.84 8.99 15.00; Cl127 3.48 8.84 16.05", "the saddle": "Si65 5.07 9.16 11.54; N74 4.38 7.59 11.62; N83 4.39 12.39 11.61; Si89 3.92 11.55 13.04; Si93 7.89 9.10 12.94; N95 2.16 11.38 13.21; N98 6.33 6.22 13.05; N101 4.54 9.96 12.96; Al124 4.72 9.03 14.45; Cl125 4.53 12.21 14.88; Cl126 6.81 8.95 14.99; Cl127 3.37 8.42 15.87", "the path's end": "Si65 5.09 9.23 11.52; N74 4.38 7.59 11.72; N83 4.43 12.30 11.66; Si89 4.01 11.38 13.13; Si93 7.86 9.20 13.01; N95 2.22 11.33 13.23; N98 6.27 6.44 13.04; N101 4.55 9.77 13.02; Al124 4.97 7.97 13.73; Cl125 4.59 12.25 14.86; Cl126 6.77 9.04 14.84; Cl127 4.01 7.27 15.46"}, "notes_on_the_results": {"doubts": ["One of the potential's lowest adsorbed complexes reacted as DFT relaxed it, by this step or another, so there may be a way with no barrier, or a deeper well before the saddle."]}, "run_times": ["search for the step's paths with the learned potential PET-MAD and D3(BJ) (127 atoms): 3,437 s on 16 vCPUs (AMD EPYC).", "first guesses at the step's saddles with the learned potential PET-MAD and D3(BJ) (127 atoms): 750 s on 16 vCPUs (AMD EPYC).", "searches for saddles and their ends with a learned potential, and not DFT, 3 runs (127 atoms): 6 to 116 s each on one shared H100.", "turning groups about their bonds, with no energies: 2 s on 4 vCPUs (Intel Xeon).", "relaxations with a learned potential, and not DFT, 2 runs (127 atoms): 18 to 50 s each on one shared H100.", "checks of the proposed structures with the learned potential PET-MAD and D3(BJ), 2 runs (127 atoms): 22 to 1,305 s each on 8 vCPUs (AMD EPYC).", "r²SCAN+rVV10 relaxation in VASP, with the learned potential PET-MAD choosing the steps, 6 runs (123 to 127 atoms): 307 to 917 s each on 32 vCPUs (AMD EPYC, Intel Xeon).", "r²SCAN+rVV10 single point in VASP, after a rough start in RPBE, 9 runs (123 to 127 atoms): 230 to 522 s each on 32 vCPUs (AMD EPYC, Intel Xeon).", "r²SCAN+rVV10 relaxation of a molecule in VASP, with the learned potential PET-MAD choosing the steps (4 atoms): 78 s on 8 vCPUs (AMD EPYC).", "r²SCAN+rVV10 single point of a molecule in VASP, after a rough start in RPBE (4 atoms): 102 s on 8 vCPUs (AMD EPYC).", "r²SCAN+rVV10 search for saddles and their ends in VASP, with the learned potential PET-MAD choosing the steps (127 atoms): 22,218 s on 32 vCPUs (AMD EPYC).", "search for the lowest product with the learned potential PET-MAD and D3(BJ) (127 atoms): 606 s on 16 vCPUs (AMD EPYC).", "rev-vdW-DF2 single point of a molecule in VASP, after a rough start in RPBE (4 atoms): 28 s on 8 vCPUs (AMD EPYC).", "RPBE single point of a molecule in VASP, after a rough start in RPBE (4 atoms): 21 s on 8 vCPUs (AMD EPYC).", "HSE06-D3(BJ) single point of a molecule in VASP, after a rough start in RPBE (4 atoms): 35 s on 8 vCPUs (AMD EPYC).", "rev-vdW-DF2 single point in VASP, after a rough start in RPBE, 4 runs (123 to 127 atoms): 155 to 274 s each on 16 vCPUs (AMD EPYC, Intel Xeon).", "RPBE single point in VASP, after a rough start in RPBE, 4 runs (123 to 127 atoms): 122 to 223 s each on 16 vCPUs (AMD EPYC, Intel Xeon).", "HSE06-D3(BJ) single point in VASP, after a rough start in RPBE, 4 runs (123 to 127 atoms): 502 to 1,108 s each on 32 vCPUs (AMD EPYC).", "r²SCAN+rVV10 force constants by finite differences in VASP, 4 runs (123 to 127 atoms): 3,670 to 4,884 s each on 32 vCPUs (AMD EPYC).", "r²SCAN+rVV10 force constants by finite differences in VASP (4 atoms): 658 s on 8 vCPUs (AMD EPYC)."]}